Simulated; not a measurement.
{"formula": "Tl3BS3", "space_group": "P2_1/m", "property": "point defect", "of": {"defect": "B on S's site", "site_is_one_of": [["S", "2e", 0.3252, 0.25, 0.5713], ["S", "4f", 0.2497, 0.5881, 0.178]]}, "method": {"name": "DD-RSH-CAM supercell at one k-point, with the atoms held where r²SCAN left them after a search in PBEsol, and corrected for its size", "program": "VASP 6.6.1, with our DFT code for the band gap and the permittivities, our DFT code for the step to the valence-band top, and pydefect 0.10.1 for the correction", "known_error": "This sort of defect wasn't checked systematically, but donors' levels deeper than 0.1 eV were 0.4 eV from measured ones on average, and anion vacancies' 0.2 eV. Any check of this hybrid's levels against measurement, here or in the notes, used r²SCAN's step from the supercell's highest filled level to the valence-band top. None was repeated with the hybrid's own step, which is used here. That step is calculated in our DFT code, and is taken to be the same in VASP."}, "notes": ["Charges from +3 to −3 were calculated, in a supercell of 56 atoms whose images lie 11.9 Å apart. There, at one mean-value k-point, away from Γ, VASP relaxed 23 defect structures with PBEsol, and then, with r²SCAN, the best at each charge that the defect held. A relaxation stops, often at its first step in the second functional, once it is predicted to gain under 4 meV more in the first or 8 meV in the second, and that gain is counted. One that runs out of steps may have up to 50 meV left. The size correction (after Kumagai and Oba) uses a static permittivity of 22 to 26 by axis.", "The remaining notes are on the crystal's structure and ground state.", "The gap in r²SCAN is typically 20 to 30% too narrow, by our tests.", "With spin–orbit coupling a gap in r²SCAN is usually too narrow, so it needn't be nearer the real one than the gap without."], "caution": "Some of these results are doubtful; see the notes after them.", "values": {"host_band_gap_eV": 1.95, "stable_charges": null, "transition_levels": [{"charges": "+3/+1", "above_valence_band_eV": 0.54, "below_conduction_band_eV": 1.41}, {"charges": "+1/-1", "above_valence_band_eV": null, "below_conduction_band_eV": null}, {"charges": "-1/-3", "above_valence_band_eV": 1.88, "below_conduction_band_eV": 0.07}]}, "structure": {"cell": {"a": 5.581, "b": 9.807, "c": 6.716, "beta": 97.71}, "sites": [["Tl", "2e", 0.1675, 0.25, 0.0168], ["Tl", "4f", 0.2772, 0.5517, 0.6728], ["B", "2e", 0.6102, 0.25, 0.7393], ["S", "2e", 0.3252, 0.25, 0.5713], ["S", "4f", 0.2497, 0.5881, 0.178]], "relaxed_in": "r²SCAN", "starting_structure": "a measured one from the Crystallography Open Database"}, "ground_state": {"method": "r²SCAN", "program": "our DFT code", "energy_above_hull_meV_per_atom": 0, "magnetic_order": "none"}, "notes_on_the_results": {"notes": ["VASP then ran DD-RSH-CAM on six of the defect's structures and on the perfect cell, with the atoms held. Those are the states that were stable in r²SCAN or might become so, and the hybrid hasn't tested any other charge. The valence-band top is the perfect cell's highest level, moved by DD-RSH-CAM's own step from its k-point to the true top, and the gap of 2.0 eV is DD-RSH-CAM's by our DFT code. These values leave out spin–orbit coupling, which narrows the ground state's gap by 0.13 eV. The step from the perfect cell's highest filled level to the valence-band top is 0.32 eV, by two DD-RSH-CAM runs in our DFT code on r²SCAN's structures: the perfect supercell at its one k-point, and the crystal's own cell on a k-mesh. Having only one k-point shifts that level, usually downwards through the exact exchange, and counting the step from it cancels that error. DD-RSH-CAM's share of exact exchange falls from 100% at short range to 14% at long range, which is the inverse of the crystal's electronic permittivity, and is half way between at 0.4 Å.", "As the Fermi level rises through the gap, the defect's charge seems to go from +3 to +1, then −1, then −3. (+3/+1) lies 0.54 eV above the valence-band top and 1.41 eV below the conduction-band bottom. It takes more than one electron at once (negative U), and there the charge +2 lies 0.17 eV higher. (+1/−1) isn't settled: at a charge of 0, the search for a trapped electron found only one that has at most a quarter of its orbital on any one atom, and whose depth this method can't give. Such a carrier can still be a small polaron that one atom shares with its neighbours. By r²SCAN or r²SCAN+rVV10, with the self-interaction taken out, most that we examined had over two thirds of their orbital on seven atoms. Whatever that state's energy, the charges +1 and −1 cross 1.37 eV above the valence-band top and 0.58 eV below the conduction-band bottom, so the donor level is at least that deep. The charge of −1 may not be stable at all, since the state at a charge of 0 may lie lower. (−1/−3) lies 1.88 eV above the valence-band top and 0.07 eV below the conduction-band bottom. It takes more than one electron at once, but there the charge −2 lies 0.01 eV higher, so near that a negative U isn't shown.", "Counting from the valence-band top, the study from r²SCAN's energies, in HSE06's gap of 1.8 eV, has (+3/+1) at 0.33 eV; (+1/−1) unsettled at 1.23 eV; (−1/−2) at 1.71 eV. That puts (+3/+1) 1.43 eV and (−1/−2) 0.05 eV below HSE06's conduction-band bottom. Not all of that study's levels are settled.", "At a charge of −3, it has 1 B at 1.64 Å and 2 Tl at 2.39 to 2.42 Å, where S had 1 B at 1.82 Å, and lies 1.5 Å off the site, and one Tl atom has moved 1.1 Å towards the defect's site. At a charge of −1, it has 1 B at 1.58 Å, where S had 1 B at 1.82 Å, and lies 1.7 Å off the site, and one Tl atom has moved 1.4 Å towards the defect's site. At a charge of +1, it has 1 B at 1.62 Å and 1 S at 1.85 Å, where S had 1 B at 1.82 Å, and lies 1.8 Å off the site. At a charge of +3, it has 1 B at 1.62 Å, 1 S at 1.84 Å and 2 Tl at 2.29 to 2.35 Å, where S had 1 B at 1.82 Å, and lies 2.0 Å off the site, and one Tl atom has moved 1.8 Å towards the defect's site.", "It didn't settle on every site, so a lower one may have been missed. That near the conduction-band bottom, and at so high a charge, (−1/−3) may not lie in the gap at all, given the error of the correction for the cell's size.", "No charge more positive than +3 was calculated, though it may reach one, so a level may be missing. At a charge of +3 it has moved so far that it is really an interstitial beside a vacancy. Only the nearest neighbours are listed, so longer bonds may be left out."]}, "run_times": {"this_property": ["Our DFT code, r²SCAN DFPT permittivity and Born charges with their ground state (14 atoms, 40 k-points, further k-points of its own for the field's response): 69 s on 16 vCPUs (AMD EPYC).", "Our DFT code, RPA@r²SCAN dielectric matrix at one q-point with its ground state (14 atoms, 2 k-points, 1,520 empty bands, 150 eV screening cutoff): 71 s on 16 vCPUs (Intel Xeon).", "Our DFT code, DD-RSH-CAM single point (14 atoms, 32 k-points): 2.4 min on 16 vCPUs (Intel Xeon).", "Our DFT code, DD-RSH-CAM's screened stand-in single point with band energies (14 atoms, 32 k-points, bands at 6 k-points): 3.8 min on 16 vCPUs (Intel Xeon).", "Our DFT code, r²SCAN single point (14 atoms, 36 k-points): 4 s on 4 vCPUs (AMD EPYC).", "Our DFT code, r²SCAN single point (14 atoms, 120 k-points): 9 s on 16 vCPUs (Intel Xeon).", "Our DFT code, HSE06 single point with band energies (14 atoms, 32 k-points, bands at 6 k-points): 3.9 min on 16 vCPUs (Intel Xeon).", "Our DFT code, r²SCAN single point with band energies (14 atoms, 72 k-points, bands at 4 k-points): 10 s on 4 vCPUs (AMD EPYC).", "Our DFT code, r²SCAN DFPT Γ-point phonons, permittivity and Born charges with their ground state (14 atoms, 40 k-points, further k-points of its own for the field's response): 85 s on 16 vCPUs (AMD EPYC).", "Our DFT code, r²SCAN DFPT Γ-point phonons with their ground state (14 atoms, 168 k-points): 70 s on 16 vCPUs (AMD EPYC).", "pydefect, finite-size charge corrections, 35 runs: 1 to 3 s each on 4 vCPUs (AMD EPYC), summing to 78 s.", "Our DFT code, DD-RSH-CAM single point of the perfect supercell for the step to the valence-band top (56 atoms, 1 k-point): 23 s on 16 vCPUs (Intel Xeon).", "Our DFT code, DD-RSH-CAM single point with band edges for the step to the valence-band top (14 atoms, 60 k-points): 34 s on 16 vCPUs (Intel Xeon).", "Its runs, timed or not, include those on the perfect crystal, and the semilocal search for the defect's structures."]}}